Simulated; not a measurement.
{"formula": "Ag5PSe4Cl2", "space_group": "Amm2", "property": "Bader charges", "method": {"name": "r²SCAN, with Bader's analysis of the density", "program": "our DFT code", "known_error": "In our tests on over 100 crystals, our DFT code's and VASP's mean charges of an element differed by 0.01 e in the median, and by about 0.3 e at most, in perchlorates, where our DFT code's match a calculation with all the electrons."}, "notes": ["A Bader charge is not an oxidation state: in a salt it's usually smaller, and in an alloy it also counts how the atoms share the space.", "Our own script averages the atoms' charges, and gives any maximum of the density on a bond between two like atoms of a non-metal or metalloid to those atoms.", "The remaining notes are on the crystal's structure and ground state.", "r²SCAN puts Cu's and Ag's filled d levels too high, so such a compound's gap is typically 0.6 to 1.1 eV too narrow, and can close."], "structure": {"cell": {"a": 7.696, "b": 11.713, "c": 6.28}, "sites": [["Ag", "2a", 0, 0, 0], ["Ag", "8f", 0.2696, 0.2001, 0.4756], ["P", "2b", 0.5, 0, 0.0769], ["Se", "4c", 0.2603, 0, 0.276], ["Se", "4e", 0.5, 0.1508, 0.8556], ["Cl", "4d", 0, 0.1704, 0.7248]], "relaxed_in": "r²SCAN", "starting_structure": "a calculated one, made by putting other elements into a structure from the Materials Project or the Crystallography Open Database and relaxing it with the learned potential PET-OMat"}, "values": {"mean_charges_e": {"Ag": 0.45, "P": 0.5, "Se": -0.37, "Cl": -0.62}, "mean_basin_volumes_Å3": {"Ag": 21.2, "P": 15.3, "Se": 27.4, "Cl": 26.2}}, "ground_state": {"method": "r²SCAN", "program": "our DFT code", "energy_above_hull_meV_per_atom": 0, "magnetic_order": "none"}, "run_times": {"this_property": ["Our DFT code, r²SCAN single point with Bader charges (12 atoms, 144 k-points): 65 s on 4 vCPUs (Intel Xeon)."]}}